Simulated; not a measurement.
{"formula": "Cd4TeSe3", "space_group": "Pmm2", "property": "point defect", "of": {"defect": "F on Te's site"}, "method": {"name": "HSE06 supercell at one k-point, with the atoms held where r²SCAN+rVV10 left them after a search in PBEsol, and corrected for its size", "program": "VASP 6.6.1, with our DFT code for the band gap and the permittivities, and pydefect 0.10.1 for the correction", "known_error": "Twenty donors' levels were 0.13 eV from measured ones on average, but the eight deeper than 0.1 eV were 0.3 off and the worst 1.2."}, "notes": ["Charges from +1 to −1 were calculated, in a supercell of 48 atoms whose images lie 10.7 Å apart. There, at one mean-value k-point, away from Γ, VASP relaxed 13 defect structures with PBEsol, and then, with r²SCAN+rVV10, the best at each charge that the defect held. A relaxation stops, often at its first step in the second functional, once it is predicted to gain under 4 meV more in the first or 8 meV in the second, and that gain is counted. One that runs out of steps may have up to 50 meV left. The size correction (after Kumagai and Oba) uses a static permittivity of 10.1 to 10.2 by axis.", "Only the nearest neighbours are listed, so longer bonds may be left out.", "A shallow level's depth isn't the hybrid's own, since the model takes its mass and permittivity from the study in r²SCAN.", "The remaining notes are on the crystal's structure and ground state.", "Without spin–orbit coupling, a narrow gap in r²SCAN+rVV10 of a compound of Sb, Te, Hg or Tl can be too wide as well as too narrow.", "With spin–orbit coupling a gap in r²SCAN+rVV10 is usually too narrow, so it needn't be nearer the real one than the gap without."], "values": {"host_band_gap_eV": 1.28, "stable_charges": [1, 0], "transition_levels": [{"charges": "+1/0", "above_valence_band_eV": 1.27, "below_conduction_band_eV": 0.01, "kind": "shallow donor"}]}, "structure": {"cell": {"a": 4.391, "b": 8.786, "c": 6.187}, "sites": [["Cd", "1a", 0, 0, 0], ["Cd", "1b", 0, 0.5, 0.038], ["Cd", "2h", 0.5, 0.2616, 0.5377], ["Te", "1c", 0.5, 0, 0.2792], ["Se", "1d", 0.5, 0.5, 0.278], ["Se", "2g", 0, 0.2585, 0.7789]], "relaxed_in": "r²SCAN+rVV10", "starting_structure": "a calculated one from the Materials Project"}, "ground_state": {"method": "r²SCAN+rVV10", "program": "our DFT code", "energy_above_hull_meV_per_atom": 8, "magnetic_order": "none"}, "notes_on_the_results": {"notes": ["VASP then ran HSE06 on three of the defect's structures and on the perfect cell, with the atoms held. Those are the states that were stable in r²SCAN or might become so, and the hybrid hasn't tested any other charge. The valence-band top is the perfect cell's highest level, moved by r²SCAN's step from its k-point to the true top, and the gap of 1.3 eV is HSE06's by our DFT code. These values leave out spin–orbit coupling, which narrows the ground state's gap by 0.12 eV.", "As the Fermi level rises through the gap, the defect's charge goes from +1 to 0. (+1/0) is shallow: no deeper state of its electron was found, and a hydrogen-like model with a calculated band mass of 0.11 free-electron masses binds it by roughly 0.014 eV. No negative state was found to be stable in the gap (though the crossing (+1/−1) lies only 0.17 eV inside the conduction band).", "Counting from the valence-band top, the study from r²SCAN+rVV10's energies, in the same gap, has (+1/−1) at 1.25 eV.", "At a charge of +1, it has 3 Cd at 2.37 to 2.43 Å, where Te had 4 Cd at 2.80 Å (of which 1 Cd is now 3.94 Å away), and lies 0.6 Å off the site."]}, "run_times": {"this_property": ["Our DFT code, r²SCAN single point, 2 runs (8 atoms): 9 s (54 k-points) and 18 s (144 k-points) on 4 vCPUs (Intel Xeon 6975P-C).", "Our DFT code, r²SCAN single point with band energies, 3 runs (8 atoms): from 12 s (96 k-points, bands at 4 k-points) to 24 s (108 k-points, bands at 4 k-points) on 4 vCPUs, summing to 55 s.", "Our DFT code, HSE06 single point (8 atoms, 90 k-points): 1.7 min on 16 vCPUs (AMD EPYC).", "Our DFT code, r²SCAN DFPT Γ-point phonons, permittivity and Born charges with their ground state (8 atoms, 96 k-points, 350-point k-mesh for the density and further k-points of its own for the field's response): 2.7 min on 16 vCPUs (Intel Xeon).", "pydefect, finite-size charge corrections, 13 runs: 2 to 3 s each on 4 vCPUs (AMD EPYC), summing to 28 s.", "Its runs, timed or not, include those on the perfect crystal, and the semilocal search for the defect's structures."]}}